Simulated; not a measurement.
{"material": "amorphous SiO₂/largely crystalline HfO₂ with an oxide layer of Ga, at 3.6×10¹⁴ cations/cm²", "family": "thinner and thicker dipole layers between amorphous silica and largely crystalline hafnia", "design": {"dopant": "Ga", "codopant": null, "share": 50, "cations": 4}, "added_cations_1e14_per_cm2": {"Ga": 3.63}, "method": "Learned potentials made this structure. NEP89 quenched the two films, and PET-MAD relaxed them, and then, with every mass set to 25 u, melted the middle of the stack at 5000 K, held it at 3200 K for 4.5 ps, cooled it to 1400 K in 9 ps and then to 100 K, and relaxed it. r²SCAN at 500 eV (PAW, Γ point, dipole correction) then relaxed it for up to 12 steps, towards 0.12 eV/Å. Atoms tagged 0 stayed where the potentials put them, and those tagged 2 moved as one body. The undoped stacks' and crystalline oxides' values were calculated beforehand in the DFT code, with the same PAW files. A threshold shift is the vacuum step of a blank, which is the same stack with a layer of HfO₂, less this stack's. The blank's layer has as many cations as this one. What HSE06 adds to the blank is taken from a blank with eight. No cell was tested for whether bonds still join the silica to the hafnia.", "check_against_measurements": "At this dose the method failed its check. With La, Al and Y, mean shifts from the blank were 0.165 V off, where predicting no shift gives 0.166, though the three came out in the measured order. From the stack with no layer, which wasn't the check's zero, they were 0.05 V off. The measured values were interpolated or scaled from other doses, and the other elements and quantities are unchecked at this one. No measured shift was compared for Ga.", "limits": "There is no silicon channel, gate metal or fixed charge, and the layer was put at the interface by hand. The potentials have no explicit long-range electrostatics. PET-MAD's energies favour large dipoles more than r²SCAN's do, so it probably exaggerates differences between layers. The slab's free faces can set its gap. The melt's height is fixed by an assumed volume for each oxide, which the added thickness mostly repeats.", "note": "This is one small glass. Its step scatters from glass to glass by 0.6 to 1.2 V, depending on the layer, so only the mean of many is a prediction. A state's shares are as the DFT code divides it among the atoms, and another division would give other shares.", "zero_of_the_shifts": "The blank only adds HfO₂ to HfO₂, which should shift nothing, yet its vacuum step lies 0.21 ± 0.05 V from that of the stack with no layer, for an unknown cause. So the zero of these shifts is unsure by about that much, and those from the blank were mostly more negative than the measured ones.", "threshold_shift_of_all_cells_V": {"mean": 0.1, "standard_error": 0.074, "cells": 126, "mean_from_the_stack_with_no_layer": 0.311}, "r2SCAN": {"vacuum_step_hafnia_less_silica_eV": -1.556, "slab_gap_eV": 4.221, "highest_filled_state_shares": {"O": 0.95, "Si": 0.0, "Hf": 0.04, "Ga": 0.01}, "lowest_empty_state_shares": {"O": 0.49, "Si": 0.01, "Hf": 0.47, "Ga": 0.02}, "threshold_shift_V": -0.815, "largest_force_left_eV_per_angstrom": 0.061, "dopants": {"Ga": {"effective_coordination_number": 4.58, "oxygen_bond_angstrom": 1.9, "share_of_its_oxygens_on_Si": 0.44, "share_of_its_oxygens_on_Hf": 0.75}}, "Si_O_Si_bridges": 39, "oxygens_on_one_Si": 18, "O_O_bonds": 0}, "structure_from_the_learned_potentials": {"cell_angstrom": [10.5, 10.5, 28.0], "elements": "O O Si O Si Si Si O O O O Si O O O O O O O Si O Si O Si O Si Si O O Si O Si O O O O O Si O O Si O Si Si O O Si O O O O Si Si O O O Si O Si O O O O O O O O Si O Si Si O O O O O Hf O O Hf Hf Hf O O Hf O O O O O Hf O O Hf Hf Hf Hf O O O O O Hf O Hf O O O Hf O O O O O O O Hf Hf Hf Hf Hf O Hf Hf O O O O O O Hf O O Hf O O O Hf O O Hf O O O O Ga Ga O Ga O Ga O O O", "tags": "1010111001001001011010101001001001000011101110100000010011100111011000101121211111112112222112121211112112212112222211111121211111112111122111111111111111", "positions_angstrom": [[3.44, 1.183, 10.006], [4.858, 1.587, 7.69], [4.795, 6.586, 9.621], [4.294, 5.002, 6.768], [0.514, 3.138, 11.381], [3.84, 0.439, 11.399], [2.702, 8.452, 12.563], [9.667, 4.363, 6.172], [8.791, 8.791, 8.316], [9.932, 2.272, 14.595], [9.619, 6.216, 7.836], [8.195, 3.984, 6.793], [3.768, 5.513, 10.321], [8.882, 0.385, 5.221], [7.023, 5.058, 6.437], [10.123, 3.427, 10.076], [2.601, 3.229, 5.956], [3.353, 9.385, 11.4], [8.277, 0.915, 12.5], [2.325, 1.642, 6.057], [4.064, 3.876, 15.084], [7.65, 1.052, 6.067], [1.482, 7.631, 11.893], [9.894, 7.629, 8.572], [7.152, 9.89, 14.686], [5.708, 5.776, 7.025], [1.197, 8.036, 6.296], [10.336, 4.253, 12.509], [0.794, 8.129, 7.894], [0.125, 5.529, 6.742], [5.604, 7.294, 10.838], [8.999, 10.402, 8.321], [2.305, 1.253, 7.66], [4.695, 3.42, 11.602], [0.942, 1.291, 5.314], [7.701, 0.554, 7.619], [5.988, 5.991, 8.612], [3.509, 1.893, 8.567], [10.012, 9.479, 11.919], [9.582, 6.871, 12.546], [3.363, 4.362, 11.434], [0.524, 9.231, 5.444], [10.424, 7.938, 11.635], [7.142, 8.348, 15.112], [1.382, 4.532, 15.285], [8.339, 3.732, 8.39], [2.655, 3.568, 15.786], [3.242, 3.494, 8.576], [4.696, 9.592, 7.133], [5.389, 7.23, 6.363], [7.774, 2.646, 6.014], [4.857, 0.524, 6.432], [4.173, 8.086, 7.04], [7.944, 6.309, 18.338], [3.883, 7.493, 8.534], [3.593, 0.827, 5.448], [8.55, 3.778, 9.949], [10.326, 2.299, 17.492], [9.065, 5.372, 12.269], [1.544, 5.079, 7.402], [6.196, 0.616, 5.533], [0.207, 1.581, 11.762], [2.039, 3.454, 11.044], [10.076, 7.467, 10.143], [0.556, 6.672, 5.675], [9.168, 0.398, 9.881], [5.462, 0.516, 11.482], [10.387, 0.167, 5.801], [2.803, 8.039, 6.18], [2.924, 4.26, 7.171], [9.497, 0.481, 11.489], [10.269, 0.291, 7.411], [5.026, 2.854, 19.558], [8.52, 0.969, 19.954], [6.129, 4.557, 20.955], [5.435, 5.471, 13.588], [1.854, 6.303, 21.932], [5.152, 6.325, 19.147], [5.849, 8.254, 16.242], [1.249, 5.776, 17.13], [9.81, 4.214, 14.779], [8.036, 1.104, 14.616], [3.865, 7.488, 13.22], [8.521, 8.111, 19.954], [9.539, 1.055, 21.71], [1.615, 10.32, 16.259], [10.088, 9.894, 18.245], [6.127, 1.056, 20.963], [8.325, 2.804, 22.057], [3.183, 8.055, 21.894], [7.017, 6.309, 20.337], [6.939, 7.545, 13.757], [7.005, 1.275, 16.51], [1.854, 9.8, 21.936], [4.064, 8.063, 20.07], [7.017, 2.806, 20.338], [2.933, 0.365, 14.585], [8.323, 6.299, 22.052], [7.521, 2.773, 10.635], [8.226, 4.908, 13.594], [4.291, 1.013, 17.779], [0.575, 7.589, 17.794], [9.541, 4.555, 21.697], [2.601, 9.584, 20.034], [6.221, 2.224, 11.96], [3.179, 1.053, 21.883], [0.102, 2.797, 20.994], [1.9, 1.066, 18.817], [7.017, 9.807, 20.34], [8.472, 4.571, 20.016], [2.8, 6.266, 20.091], [8.322, 9.801, 22.063], [0.101, 6.302, 20.996], [0.101, 9.801, 21.005], [6.126, 8.057, 20.964], [0.814, 4.55, 22.77], [4.127, 4.577, 20.164], [3.967, 1.087, 19.756], [5.622, 10.41, 16.97], [8.829, 4.524, 17.929], [4.722, 6.857, 17.104], [9.928, 5.567, 16.371], [9.539, 8.055, 21.706], [9.044, 8.129, 17.893], [3.181, 4.557, 21.882], [3.138, 6.353, 15.94], [2.563, 3.914, 17.396], [3.378, 8.162, 18.036], [6.579, 2.491, 13.96], [7.757, 2.836, 18.426], [6.328, 4.312, 14.945], [5.108, 9.779, 19.426], [0.814, 1.055, 22.779], [8.619, 0.99, 17.857], [8.411, 7.971, 16.026], [5.815, 5.32, 16.536], [4.623, 10.431, 15.273], [1.853, 2.802, 21.93], [0.813, 8.049, 22.777], [7.428, 9.75, 18.196], [1.585, 9.619, 18.13], [0.359, 4.6, 18.535], [8.148, 3.891, 15.947], [2.562, 3.123, 20.024], [9.312, 0.335, 15.998], [0.414, 1.28, 15.99], [3.619, 5.71, 14.185], [2.096, 9.286, 13.786], [5.618, 7.093, 12.62], [2.111, 2.09, 15.425], [1.328, 2.851, 18.589], [2.775, 5.02, 12.778], [3.279, 1.118, 12.762], [8.386, 5.173, 10.829]]}, "structure_after_r2SCAN": {"cell_angstrom": [10.5, 10.5, 28.0], "elements": "O O Si O Si Si Si O O O O Si O O O O O O O Si O Si O Si O Si Si O O Si O Si O O O O O Si O O Si O Si Si O O Si O O O O Si Si O O O Si O Si O O O O O O O O Si O Si Si O O O O O Hf O O Hf Hf Hf O O Hf O O O O O Hf O O Hf Hf Hf Hf O O O O O Hf O Hf O O O Hf O O O O O O O Hf Hf Hf Hf Hf O Hf Hf O O O O O O Hf O O Hf O O O Hf O O Hf O O O O Ga Ga O Ga O Ga O O O", "tags": "1010111001001001011010101001001001000011101110100000010011100111011000101121211111112112222112121211112112212112222211111121211111112111122111111111111111", "positions_angstrom": [[3.469, 1.198, 9.998], [4.858, 1.587, 7.69], [4.838, 6.639, 9.603], [4.294, 5.002, 6.768], [0.644, 3.217, 11.273], [4.044, 0.468, 11.322], [2.886, 8.509, 12.492], [9.667, 4.363, 6.172], [8.791, 8.791, 8.316], [10.206, 2.436, 14.46], [9.619, 6.216, 7.836], [8.195, 3.984, 6.793], [3.846, 5.56, 10.31], [8.882, 0.385, 5.221], [7.023, 5.058, 6.437], [10.287, 3.566, 9.955], [2.601, 3.229, 5.956], [3.559, 9.422, 11.336], [8.446, 0.921, 12.462], [2.325, 1.642, 6.057], [4.362, 3.992, 14.978], [7.65, 1.052, 6.067], [1.672, 7.693, 11.808], [9.894, 7.629, 8.572], [7.366, 10.07, 14.71], [5.708, 5.776, 7.025], [1.197, 8.036, 6.296], [10.483, 4.352, 12.385], [0.794, 8.129, 7.894], [0.125, 5.529, 6.742], [5.685, 7.399, 10.752], [8.999, 10.402, 8.321], [2.305, 1.253, 7.66], [4.853, 3.466, 11.516], [0.942, 1.291, 5.314], [7.701, 0.554, 7.619], [5.988, 5.991, 8.612], [3.509, 1.893, 8.567], [10.233, 9.556, 11.851], [9.803, 6.947, 12.539], [3.508, 4.395, 11.405], [0.524, 9.231, 5.444], [10.61, 8.007, 11.586], [7.424, 8.491, 14.987], [1.657, 4.639, 15.172], [8.339, 3.732, 8.39], [2.94, 3.685, 15.653], [3.242, 3.494, 8.576], [4.696, 9.592, 7.133], [5.389, 7.23, 6.363], [7.774, 2.646, 6.014], [4.857, 0.524, 6.432], [4.173, 8.086, 7.04], [8.259, 6.509, 18.179], [3.883, 7.493, 8.534], [3.593, 0.827, 5.448], [8.7, 3.894, 9.912], [10.646, 2.471, 17.333], [9.225, 5.488, 12.181], [1.544, 5.079, 7.402], [6.196, 0.616, 5.533], [0.313, 1.667, 11.631], [2.187, 3.488, 11.031], [10.17, 7.507, 10.131], [0.556, 6.672, 5.675], [9.204, 0.427, 9.854], [5.665, 0.573, 11.281], [10.387, 0.167, 5.801], [2.803, 8.039, 6.18], [2.924, 4.26, 7.171], [9.639, 0.525, 11.422], [10.269, 0.291, 7.411], [5.38, 3.054, 19.393], [8.866, 1.156, 19.792], [6.481, 4.753, 20.788], [5.704, 5.617, 13.486], [2.206, 6.499, 21.765], [5.489, 6.513, 19.007], [6.179, 8.35, 16.136], [1.553, 5.939, 16.98], [10.077, 4.376, 14.652], [8.294, 1.264, 14.514], [4.056, 7.556, 13.144], [8.88, 8.306, 19.785], [9.891, 1.25, 21.543], [1.861, 10.455, 16.139], [10.405, 10.076, 18.112], [6.479, 1.252, 20.796], [8.677, 3.0, 21.89], [3.536, 8.251, 21.727], [7.369, 6.505, 20.17], [7.17, 7.782, 13.584], [7.298, 1.489, 16.402], [2.206, 9.996, 21.769], [4.415, 8.264, 19.908], [7.37, 3.001, 20.171], [3.175, 0.414, 14.513], [8.675, 6.495, 21.886], [7.771, 2.902, 10.742], [8.403, 5.025, 13.51], [4.652, 1.206, 17.603], [0.886, 7.758, 17.647], [9.893, 4.751, 21.53], [2.948, 9.771, 19.878], [6.361, 2.276, 11.897], [3.532, 1.248, 21.716], [0.455, 2.992, 20.827], [2.235, 1.243, 18.646], [7.37, 10.002, 20.174], [8.817, 4.776, 19.855], [3.131, 6.455, 19.922], [8.675, 9.996, 21.896], [0.454, 6.498, 20.83], [0.453, 9.996, 20.838], [6.479, 8.252, 20.797], [1.166, 4.746, 22.603], [4.478, 4.767, 20.003], [4.317, 1.292, 19.563], [5.964, 10.549, 16.81], [9.146, 4.722, 17.772], [5.023, 6.992, 16.976], [10.229, 5.75, 16.221], [9.891, 8.251, 21.539], [9.371, 8.319, 17.711], [3.534, 4.752, 21.715], [3.419, 6.473, 15.838], [2.872, 4.053, 17.26], [3.716, 8.346, 17.882], [6.786, 2.597, 13.864], [8.105, 3.028, 18.285], [6.606, 4.435, 14.828], [5.455, 9.973, 19.256], [1.166, 1.251, 22.612], [8.945, 1.18, 17.706], [8.74, 8.119, 15.834], [6.107, 5.454, 16.414], [4.848, 10.434, 15.184], [2.205, 2.998, 21.763], [1.165, 8.245, 22.61], [7.763, 9.925, 18.027], [1.889, 9.782, 18.012], [0.674, 4.768, 18.387], [8.447, 4.041, 15.824], [2.914, 3.301, 19.861], [9.603, 0.484, 15.856], [0.697, 1.444, 15.832], [3.892, 5.808, 14.09], [2.289, 9.36, 13.704], [5.826, 7.232, 12.522], [2.405, 2.207, 15.278], [1.652, 3.02, 18.44], [2.977, 5.04, 12.772], [3.574, 1.168, 12.705], [8.544, 5.322, 10.738]]}, "run_times": ["melt and quench of 2 cells with the learned potential PET-MAD, 64 runs (154 atoms): 1,950 to 4,652 s each on 4 vCPUs (AMD EPYC, Intel Xeon).", "r²SCAN relaxation, 128 runs (154 atoms): 86 to 663 s each on 16 vCPUs (AMD EPYC, Intel Xeon).", "HSE06 single point, 4 runs (154 atoms): 330 to 685 s each on 16 vCPUs (AMD EPYC, Intel Xeon)."]}